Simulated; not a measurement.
{"formula": "CoIr", "space_group": "R-3m", "property": "optical response and colour of a metal", "method": {"name": "r²SCAN", "program": "dft", "known_error": "In our tests on 21 metals, its reflectance near 633 nm missed the measured one by 4 percentage points in the median, but by 19 to 28 in copper, TiN and AuAl₂, and in an earlier test by 38 in VN."}, "notes": ["The spectrum is that of independent particles, without local fields or spin–orbit coupling. The free electrons' damping isn't calculated, but taken as 0.1 eV. The transitions between bands are smeared by 0.1 eV, and their lifetimes, which would smooth peaks and dips, are left out.", "A reflectance is a flat surface's at normal incidence, and the colour is that of its mirror reflection in daylight. They and ε are means over polarisations. The film is free-standing and has that mean ε, and the sunlight is AM1.5G. The sphere is far smaller than the wavelength, and a value for a range is a mean over photon energy.", "These are the figures of the magnetic order that is given, and can change much with that order. The plasma energy and colour can be far off if the moments are false. Its magnetic order, with its orbitals, has less symmetry than the structure, and so adds to any difference between polarisations. Domains, or warmth, would average that part out.", "The lowest plasmon is taken as the first energy at which ε₁ rises through zero with an ε₂ under 2, or under 5 if that zero is sharp.", "The remaining notes are on the crystal's structure and ground state.", "r²SCAN puts the magnetic metals Cr, Fe and Co too low in energy beside many of their compounds, so one that has been made can seem unstable, most of all where that element is among its competing phases.", "r²SCAN can give a metal moments that are too large, or that the real one lacks, and can choose the wrong order."], "caution": "The crystal's structure or ground state is in some doubt; see the notes after the results.", "structure": {"cell": {"a": 2.652, "c": 12.611}, "sites": [["Co", "3a", 0, 0, 0], ["Ir", "3b", 0, 0, 0.5]], "relaxed_in": "r²SCAN", "starting_structure": "a calculated one from the Open Quantum Materials Database"}, "values": {"unscreened_plasma_energy_of_free_electrons_eV": 6.29, "least_unscreened_plasma_energy_over_polarisations_eV": 3.73, "polarisation_of_plasmon_and_onset": "across c", "lowest_plasmon_eV": null, "interband_onset_eV": null, "reflectance_percent": {"450 nm": 66, "550 nm": 73, "633 nm": 73, "650 nm": 74}, "permittivity_at_633_nm": {"ε1": -20, "ε2": 33}, "interband_ε2": {"0.5 eV": 116, "0.75 eV": 95, "1 eV": 69, "1.25 eV": 52, "1.5 eV": 45, "2 eV": 31, "3 eV": 18, "5 eV": 6.5}, "plasmonic_quality_−ε1/ε2_at_633_nm": 0.61, "colour_CIELAB": {"L*": 88, "a*": 0, "b*": 5, "C*": 5}, "sunlight_absorbed_by_an_opaque_piece_percent": 25, "daylight_through_a_10_nm_film_percent": 14, "width_of_hyperbolic_range_eV": 0.0, "absorption_of_a_small_sphere_in_water_um2_per_um3": {"400 to 700 nm": 10, "700 to 1350 nm": 2.4}, "mean_interband_ε2_from_800_to_2500_nm": 72}, "ground_state": {"method": "r²SCAN", "program": "dft", "energy_above_hull_meV_per_atom": 46, "magnetic_order": "antiferromagnetic"}, "notes_on_the_results": {"notes": ["The free electrons' plasma energy is 6.29 eV (7.2 across c and 3.7 along c). The plasmon is given for light polarised across c, where the crystal conducts best. That polarisation's ε₁ first rises through zero at 7.71 eV, but with an ε₂ of 3.7 that is too damped to count as a plasmon. With such a loss a zero counts only if its width is under a fifth of its energy, and this one's width is 2.89 eV. That polarisation has no plasmon up to 24 eV.", "For light polarised across c, the ε₂ of the transitions between bands is already over 1 at 0.3 eV, the lowest energy that is looked at, so no onset is given.", "At 633 nm, depending on the polarisation, it reflects 75% across c and 71% along c, a contrast of 4 points.", "The absorption of a small sphere of it in water has no strong, clear peak between 0.5 and 5 eV, but rises to 81 μm² per μm³ by 5 eV. The sphere's plasmon needs ε₁ near −3.5 and a small ε₂.", "From 7.72 eV to 8 eV, the highest that is looked at, ε₁ is negative for one polarisation and positive for another. But to count as hyperbolic it has to be larger in size than ε₂ in both, and no such range is 0.05 eV wide. Within that stretch it comes nearest at 7.79 eV, where ε is 0.25 + 3.7i across c and −0.22 + 3.6i along c.", "The remaining notes are on the crystal's structure and ground state.", "Another structure of this formula, one from the Materials Project in space group P-6m2, lies 35 meV per atom below the crystal.", "In its magnetic order, a distortion shifts atoms by up to 0.01 Å, which is averaged out in the structure that is given."]}, "run_times": {"this_property": ["r²SCAN single point with independent-particle optics (8 atoms, 2,700 k-points, 147 bands, k·p interpolation between the k-points, spin-polarised): 1.9 min on 16 vCPUs (AMD EPYC)."]}}